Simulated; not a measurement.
{"formula": "Sr2Ir3PtSn4", "space_group": "P-4m2", "property": "Mössbauer parameters", "of": {"nucleus": "119Sn"}, "method": {"name": "r²SCAN", "program": "dft", "known_error": "In our tests its isomer shifts missed 27 measured ones by 0.12 mm/s on average, and its splittings were typically a quarter off, and too large for tin(II)."}, "notes": ["The parameters are for atoms at rest. Velocities are for the γ ray of 23.87 keV. The splitting has the sign of eQVzz, for the excited level's tabulated quadrupole moment Q of −132 mb (Stone, IAEA, INDC(NDS)-0833, 2021). A site's number counts its element's sites in the structure's order.", "The hyperfine field rests on the calculated magnetic order, leaves out its orbital and dipolar parts, and isn't given as a value. At Sb in Pd₂MnSb it was 15% too large (Phys. Rev. C 13, OSTI 7362589).", "The isomer shift is against CaSnO₃ or SnO₂, from the density at the nucleus by a straight line that is fitted to the measured shifts of 27 sites. How well it ranks similar crystals hasn't been tested.", "Spin–orbit coupling is left out, which can move the gradients at and beside Ir, Pt and Sn. In our tests it moved some heavy elements' by next to nothing, and Bi's in Bi₂Se₃ by over half.", "The gradients are those of the magnetic state, whose order, uneven filling of the orbitals or slight distortion can give a site a gradient or an asymmetry that the structure's symmetry forbids.", "Where the asymmetry is near 1, the signs and Vzz's axis say little."], "caution": "The crystal's structure or ground state is in some doubt; see the notes after the results.", "structure": {"cell": {"a": 4.547, "c": 10.878}, "sites": [["Sr", "2g", 0, 0.5, 0.2465], ["Ir", "1a", 0, 0, 0], ["Ir", "2g", 0, 0.5, 0.6293], ["Pt", "1b", 0.5, 0.5, 0], ["Sn", "1c", 0.5, 0.5, 0.5], ["Sn", "1d", 0, 0, 0.5], ["Sn", "2g", 0, 0.5, 0.8709]], "relaxed_in": "r²SCAN", "starting_structure": "a calculated one from the Alexandria database"}, "values": {"sites": {"Sn1": {"isomer_shift_mm_per_s": 1.62, "quadrupole_splitting_mm_per_s": 0.61, "Vzz_1e21_V_per_m2": -7.37, "asymmetry": 0, "Vzz_axis": "along c", "contact_hyperfine_field_T": null}, "Sn2": {"isomer_shift_mm_per_s": 1.63, "quadrupole_splitting_mm_per_s": 0.65, "Vzz_1e21_V_per_m2": -7.78, "asymmetry": 0, "Vzz_axis": "along c", "contact_hyperfine_field_T": null}, "Sn3": {"isomer_shift_mm_per_s": 1.6, "quadrupole_splitting_mm_per_s": 0.74, "Vzz_1e21_V_per_m2": -8.04, "asymmetry": 0.86, "Vzz_axis": "along c (towards a neighbouring Ir)", "contact_hyperfine_field_T": null}}, "mean_isomer_shift_mm_per_s": 1.61}, "ground_state": {"method": "r²SCAN", "program": "dft", "energy_above_hull_meV_per_atom": 30, "magnetic_order": "antiferromagnetic", "kind_of_order_is_decided_in_this_method": false}, "notes_on_the_results": {"notes": ["At Sn1 the calculation gives a contact hyperfine field of zero.", "At Sn2 the calculation gives a contact hyperfine field of size 0.7 T.", "At Sn3 the calculation gives a contact hyperfine field of zero.", "By Löwdin's projections, Sn1's valence shell holds 1.32 s and 2.63 p electrons, of which the p orbital along the axis of Vzz holds 0.97 electrons, and the two across it 0.83 each on average; Sn2's valence shell holds 1.33 s and 2.63 p electrons, of which the p orbital along the axis of Vzz holds 0.97 electrons, and the two across it 0.83 each on average; Sn3's valence shell holds 1.34 s and 2.79 p electrons, of which the p orbital along the axis of Vzz holds 0.95 electrons, and the two across it 0.92 each on average. These counts move charge from anions to cations, so they compare only between sites with like neighbours, and to about 0.03 electron. In our tests an imbalance of under 0.2 electron followed the gradient poorly. In a few test crystals an s electron was worth about +3.6 mm/s of shift, and a p electron −0.4.", "The remaining notes are on the crystal's structure and ground state.", "The magnetic order is undecided, since the lowest states are too close to rank with confidence. DFT often gives a metal weak moments that the real one lacks, so this one's may not be real.", "Spin–orbit coupling takes the ground state's largest spin moment from 0.25 to 0.15 μB."]}, "run_times": {"this_property": ["r²SCAN single point with electric field gradients, 2 runs (20 atoms, spin-polarised): 60 s (192 k-points) and 65 s (392 k-points) on 16 vCPUs.", "r²SCAN single point (20 atoms, 192 k-points, spin-polarised): 80 s on 16 vCPUs (Intel Xeon).", "Together these used 55 vCPU-minutes."]}}